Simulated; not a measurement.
{"formula": "Sr3NiPtO6", "space_group": "R-3c", "property": "lattice thermal conductivity", "of": {"temperature_K": 300}, "method": {"name": "the phonons' Boltzmann equation with three-phonon, four-phonon and isotope scattering but none by spins, and wave-like tunnelling between branches, on forces from r²SCAN+U", "program": "The DFT code, phono3py 4.13 and FourPhonon 1.3, with our own scripts for the force constants", "known_error": "In our test of r²SCAN near 300 K on 7 crystals with such strongly damped phonons, it was typically a factor of 1.4 from the measured value, and mostly too low. None of those was a metal or a magnet, or held hydrogen."}, "notes": ["The crystal is taken as perfectly ordered, and any mixing of its elements on one kind of site, as in a solid solution, would usually lower the conductivity, and greatly if their masses differ widely.", "The conductivity is a mean over directions, for the perfect lattice as it is at 0 K, whether or not that survives to this temperature.", "The force constants were fitted to the forces in 64 randomly displaced supercells, with Born charges found by perturbation theory with PBEsol+U, on the crystal as relaxed in that, with a U of 6.2 eV on Ni.", "The forces are those of the ferromagnetic state that was calculated, at 0 K. Heat that the spins carry is left out, and so is their scattering of phonons. That scattering would lower the lattice's part, above all where the spins are disordered. In our test at 300 K, MnF₂, MnO and MnTe, and NiO and Fe₂O₃ with a U, came out at 0.7 to 1.4 times their measured conductivities, but Cr₂O₃ at 3.4 times.", "The strongest bonds set the cubic forces' share, which says little of a loosely held atom.", "The carriers' medians are weighted by the heat that each mode carries, and that of the free path needn't be the product of the other two. These medians follow whichever modes still carry the heat, so more scattering can raise them.", "Branches are counted from the lowest at each wavevector.", "The phonons' mesh has 375 wavevectors, and a listed mode's share of the heat is that of all its equivalent wavevectors together. The modes nearest Γ also stand for the longer waves that the mesh misses, so their shares, and those of the lowest frequencies, depend on the mesh.", "Tunnelling between branches is in the conductivity, and is left out of the shares of the heat and of the medians.", "The grains' walls are taken to scatter every phonon. The values by axis within one grain have the bulk crystal's tunnelling.", "The heat capacity and the diffusivity too are the vibrations' alone.", "Wavevectors q are in the reciprocal axes of the conventional cell.", "The values leave out spin–orbit coupling.", "The remaining notes are on the crystal's structure and ground state.", "In our tests on oxides of divalent Mn or Ni, the gap in r²SCAN with a U was mostly too narrow, by up to 1.8 eV.", "With spin–orbit coupling a gap in r²SCAN+U is usually too narrow, so it needn't be nearer the real one than the gap without.", "r²SCAN+U can choose the wrong magnetic order, or give one to a crystal that really has none."], "caution": "Some of these results are doubtful; see the notes after them.", "values": {"conductivity_W_per_m_K": 3.1, "conductivity_by_axis_W_per_m_K": {"a": 2.9, "b": 2.9, "c": 3.7}, "isotopically_pure_conductivity_W_per_m_K": 3.2, "conductivity_in_100_nm_grains_W_per_m_K": 2.5, "conductivity_by_axis_within_one_100_nm_grain_W_per_m_K": {"a": 2.2, "b": 2.2, "c": 3.0}, "frequency_below_which_heat_is_carried_in_100_nm_grains_cm-1": {"50%": 71, "90%": 218}, "percent_of_heat_by_the_lowest_three_branches_in_100_nm_grains": 67, "lattice_thermal_diffusivity_mm2_per_s": 1.2, "isochoric_heat_capacity_MJ_per_m3_K": 2.55, "heat_carriers": {"median_free_path_nm": 20, "median_speed_km_per_s": 2.9, "median_lifetime_ps": 5.9, "percent_of_heat_capacity_that_carries_half_the_heat": 0.76}, "frequency_below_which_heat_is_carried_cm-1": {"50%": 56, "90%": 171}, "percent_of_heat_by_frequency_cm-1": {"0 to 50": 41, "50 to 100": 38, "100 to 150": 8, "150 to 200": 5, "200 to 250": 1, "250 to 300": 0, "300 to 350": 1, "350 to 400": 1, "400 to 450": 0, "over 450": 5}, "percent_of_heat_by_branch": {"1": 19, "2": 27, "3": 29, "4": 4, "5": 2, "6": 1, "7 to 66": 18}, "modes_that_carry_the_most_heat": [{"branch": 3, "at": "q = (1/5, 0, 0)", "equivalent_wavevectors": 6, "frequency_cm-1": 43, "speed_km_per_s": 5.3, "lifetime_ps": 19, "percent_of_heat": 8.9}, {"branch": 2, "at": "q = (1/5, 0, 0)", "equivalent_wavevectors": 6, "frequency_cm-1": 24, "speed_km_per_s": 3.0, "lifetime_ps": 27, "percent_of_heat": 4.1}, {"branch": 2, "at": "q = (1/5, 0, 1/5)", "equivalent_wavevectors": 6, "frequency_cm-1": 32, "speed_km_per_s": 3.3, "lifetime_ps": 26, "percent_of_heat": 3.7}, {"branch": 3, "at": "q = (0, 1/5, 1/5)", "equivalent_wavevectors": 6, "frequency_cm-1": 52, "speed_km_per_s": 5.0, "lifetime_ps": 10.0, "percent_of_heat": 3.3}, {"branch": 2, "at": "q = (0, 1/5, 1/5)", "equivalent_wavevectors": 6, "frequency_cm-1": 33, "speed_km_per_s": 3.3, "lifetime_ps": 23, "percent_of_heat": 3.3}, {"branch": 3, "at": "q = (0, 0, 1/5)", "equivalent_wavevectors": 2, "frequency_cm-1": 35, "speed_km_per_s": 5.8, "lifetime_ps": 23, "percent_of_heat": 3.3}, {"branch": 3, "at": "q = (1/5, 0, 1/5)", "equivalent_wavevectors": 6, "frequency_cm-1": 54, "speed_km_per_s": 5.1, "lifetime_ps": 7.2, "percent_of_heat": 2.5}, {"branch": 1, "at": "q = (1/5, 0, 0)", "equivalent_wavevectors": 6, "frequency_cm-1": 23, "speed_km_per_s": 2.8, "lifetime_ps": 16, "percent_of_heat": 2.0}], "heat_capacity_weighted_anharmonic_linewidth_percent_of_frequency": 4.4, "cubic_forces_at_classical_thermal_displacements_percent_of_harmonic": 15, "four_phonon_percent_of_heat_carrying_phonons_scattering": 7, "tunnelling_percent_of_conductivity": 16}, "structure": {"cell": {"a": 9.589, "c": 11.201}, "sites": [["Sr", "18e", 0.3649, 0, 0.25], ["Ni", "6a", 0, 0, 0.25], ["Pt", "6b", 0, 0, 0], ["O", "36f", 0.0257, 0.1744, 0.3852]], "relaxed_in": "r²SCAN+U (U = 2.4 eV on Ni)", "starting_structure": "a calculated one from the Materials Project"}, "ground_state": {"method": "r²SCAN+U", "program": "dft", "energy_above_hull_meV_per_atom": 0, "magnetic_order": "ferromagnetic", "kind_of_order_is_decided_in_this_method": false}, "notes_on_the_results": {"notes": ["The conductivity would be 7% higher without four-phonon scattering, and unchanged in the relaxation-time approximation.", "Our own correction for the longest sound waves, which phono3py's mesh samples poorly, gives 13% of the conductivity.", "Tunnelling isn't calculated again for the mean values without four-phonon scattering, with one isotope of each element and in grains, but is held at 0.50 W/(m K).", "By the fitted force constants, the lowest optical mode at Γ is 113 cm⁻¹, moving the atoms mostly perpendicular to c, with 57% of its kinetic energy on Sr and 40% on Ni; and the lowest mode of the waves that double the cell, at q = (1/2, 0, 1/2), is 69 cm⁻¹, moving the atoms mostly perpendicular to c, with 47% of its kinetic energy on Sr, 27% on Pt, 14% on O and 12% on Ni.", "At 300 K its phonons are strongly damped. Heat then also shifts their frequencies, which is left out, and can change the value by a third or more.", "A separate calculation of its harmonic spectrum, by frozen waves, found no imaginary mode at its own wavevectors.", "The remaining notes are on the crystal's structure and ground state.", "The magnetic order is undecided, since the lowest states are too close to rank with confidence.", "The gap depends on the order: in r²SCAN+U and on the same k-points, another state, with opposed spins and no net moment, has a gap that is 0.13 eV wider."]}, "run_times": {"this_property": ["Drawing of randomly displaced supercells: 3 s on 4 vCPUs (Intel Xeon).", "r²SCAN+U single point, 68 runs (spin-polarised): from 21 s (66 atoms, 4 k-points) to 3.9 min (110 atoms, 4 k-points) on 16 vCPUs (AMD EPYC), summing to 60 min.", "PBEsol+U single point, 2 runs (22 atoms, spin-polarised): 13 s (32 k-points) and 24 s (128 k-points) on 4 vCPUs (AMD EPYC).", "PBEsol+U relaxation (22 atoms, 32 k-points, spin-polarised, 6 steps): 23 s on 4 vCPUs (AMD EPYC).", "PBEsol+U single point with band energies, 3 runs (22 atoms, 128 k-points, spin-polarised): from 16 s (bands at 32 k-points) to 17 s (bands at 43 k-points) on 16 vCPUs (AMD EPYC), summing to 49 s.", "PBEsol+U DFPT permittivity and Born charges with their ground state (22 atoms, 54 k-points, 96-point k-mesh for the field's response in a reduced basis, spin-polarised): 3.6 min on 16 vCPUs (AMD EPYC).", "phono3py and FourPhonon, phonon Boltzmann transport with three-phonon scattering and randomly sampled four-phonon processes, after a fit of force constants to given forces (22 atoms, 375 three-phonon q-points): 5.7 min on 16 vCPUs (Intel Xeon).", "Together these used 19 vCPU-hours."]}}